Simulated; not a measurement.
{"formula": "WPtAu", "space_group": "P4/nmm", "property": "plasma frequency and Fermi velocity", "method": {"name": "r²SCAN", "program": "The DFT code and BoltzTraP2 26.3.1", "known_error": "In our tests on 28 metals, its plasma frequencies missed the measured ones by 13% in the median and were mostly too high, most of all in the magnets Fe and FeSn, at 1.7 and 2.6 times the measured."}, "notes": ["BoltzTraP2 interpolated the bands from 220 irreducible k-points. The sums over the Fermi surface are at 300 K, without spin–orbit coupling. The plasma frequency is Drude's, unscreened. All electrons are taken to have one mean free path λ, which isn't calculated. Correlations that make electrons heavier are left out."], "structure": {"origin_choice": 2, "cell": {"a": 2.789, "c": 12.497}, "sites": [["W", "2c", 0.25, 0.25, 0.0863], ["Pt", "2c", 0.25, 0.25, 0.7653], ["Au", "2c", 0.25, 0.25, 0.4105]], "relaxed_in": "r²SCAN", "starting_structure": "a calculated one from the Alexandria database"}, "values": {"plasma_frequency_eV": 5.71, "rms_fermi_velocity_1e5_m_per_s": 7.09, "resistivity_times_mean_free_path_1e-16_ohm_m2": 11.8, "lowest_plasma_frequency_eV": 3.96, "highest_plasma_frequency_eV": 6.41, "resistivity_times_mean_free_path_along_best_axis_1e-16_ohm_m2": 9.27, "resistivity_times_mean_free_path_along_worst_axis_1e-16_ohm_m2": 26.1}, "ground_state": {"method": "r²SCAN", "program": "dft", "energy_above_hull_meV_per_atom": 59, "magnetic_order": "none"}, "notes_on_the_results": {"notes": ["The plasma frequency is 6.41 eV in the ab plane and 3.96 along c, with a root mean square of 5.71. On their own k-mesh, these sums have 0.40 states per eV and atom at the Fermi level.", "The resistivity times λ is 9.27 × 10⁻¹⁶ Ω m² in the ab plane and 26.1 along c, with a harmonic mean of 11.8."]}, "run_times": {"this_property": ["r²SCAN single point with band energies, 3 runs (6 atoms, 484 k-points): from 15 s (bands at 98 k-points) to 26 s (bands at 320 k-points) on 4 vCPUs (AMD EPYC), summing to 62 s.", "BoltzTraP2, band interpolation and Boltzmann transport, 2 runs (6 atoms, 7 bands): 15 s (220 irreducible k-points) and 17 s (98 irreducible k-points) on 4 vCPUs (AMD EPYC).", "Together these used 6.3 vCPU-minutes."]}}